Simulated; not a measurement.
{"material": "amorphous Fe₈₄Sn₁₆", "nominal_atomic_percent": {"Fe": 84.0, "Sn": 16.0}, "how_its_cells_were_made": "The learned potential PET-OMat-S 1.0 cooled 4 melts of about 100 atoms (starting temperature 1300 to 1600 K) at 11 to 37 K/ps, with its pressure corrected to DFT's, to 45% of their starting temperature, and then to 300 K in a few ps. VASP, in r²SCAN at one k-point, with collinear spin from a ferromagnetic start, then relaxed each glass's atoms and volume at 0 K. So fast a quench leaves more disorder than a real glass has, and the composition may really crystallise or unmix.", "cell": "Number 3 of 4. One cell's values scatter about the glass's.", "atoms_in_the_cell": {"Fe": 84, "Sn": 16}, "structure": {"method": "A learned potential's quench, relaxed in r²SCAN by VASP.", "cubic_cell_side_angstrom": 11.126, "positions_angstrom": {"Fe": [[2.84, 2.12, 4.64], [8.98, 5.87, 6.73], [11.09, 6.29, 1.38], [3.15, 4.44, 9.17], [0.45, 8.54, 5.24], [5.21, 8.26, 8.5], [8.48, 10.98, 6.66], [4.75, 3.98, 5.51], [0.94, 9.79, 3.32], [3.79, 10.5, 8.24], [11.08, 10.79, 6.27], [2.92, 2.02, 8.86], [3.14, 4.45, 3.92], [5.5, 0.25, 2.6], [6.67, 6.9, 2.39], [4.05, 9.04, 10.44], [8.21, 10.11, 10.54], [6.39, 4.66, 3.83], [3.1, 9.26, 1.75], [6.99, 7.62, 10.07], [0.74, 0.89, 4.24], [10.96, 7.12, 7.1], [9.46, 1.13, 0.11], [0.83, 3.3, 8.81], [3.08, 0.17, 3.18], [1.47, 0.18, 8.33], [4.98, 7.05, 0.14], [9.09, 8.38, 6.11], [11.12, 4.44, 6.58], [5.36, 6.6, 5.09], [4.81, 3.05, 10.44], [0.57, 8.67, 1.13], [9.0, 3.43, 7.47], [9.06, 3.22, 9.93], [2.97, 8.84, 4.33], [6.68, 8.97, 5.76], [1.05, 1.95, 6.55], [10.53, 6.19, 4.78], [2.57, 3.81, 6.76], [7.75, 0.81, 8.94], [1.41, 7.27, 3.04], [7.82, 0.01, 1.77], [6.87, 3.23, 9.04], [7.63, 9.31, 8.19], [6.9, 7.08, 7.29], [1.57, 2.16, 2.2], [5.26, 1.96, 4.27], [1.59, 5.76, 8.0], [4.3, 8.51, 6.31], [7.77, 6.75, 4.71], [5.44, 5.58, 9.22], [10.09, 8.03, 3.28], [10.33, 1.39, 2.4], [5.28, 8.93, 3.67], [10.63, 10.22, 10.43], [4.62, 10.81, 5.14], [6.76, 4.8, 6.65], [10.37, 5.23, 8.79], [5.96, 10.76, 7.21], [9.05, 7.46, 8.74], [5.97, 10.36, 9.79], [3.24, 6.93, 9.46], [2.3, 10.8, 5.75], [2.38, 3.06, 0.01], [7.02, 1.67, 11.08], [1.81, 9.74, 10.3], [3.92, 1.48, 6.68], [9.99, 10.23, 1.69], [4.84, 3.49, 7.85], [9.33, 5.55, 10.91], [0.83, 1.31, 10.49], [9.74, 1.87, 5.5], [10.23, 9.48, 8.09], [1.21, 11.07, 1.3], [5.3, 1.31, 8.87], [2.36, 7.14, 0.6], [8.78, 4.13, 5.01], [3.82, 5.05, 0.35], [7.68, 8.96, 3.26], [1.32, 5.22, 10.53], [4.24, 5.91, 7.21], [6.94, 0.01, 4.55], [7.89, 5.36, 8.93], [1.88, 4.82, 1.87]], "Sn": [[7.75, 2.31, 3.08], [10.86, 3.49, 0.71], [8.91, 5.43, 2.65], [8.96, 7.98, 0.79], [1.9, 8.78, 7.58], [0.41, 3.55, 4.13], [9.53, 10.55, 4.22], [0.31, 7.52, 9.86], [6.72, 4.77, 0.32], [6.87, 2.09, 6.45], [3.63, 0.52, 0.04], [4.03, 6.63, 2.66], [2.22, 6.38, 5.49], [6.03, 9.26, 1.1], [10.23, 1.17, 8.39], [4.23, 2.87, 2.07]]}}, "density": {"method": "The volume that VASP's r²SCAN gave after the learned potential's quench.", "known_error": "Against 31 measured amorphous metals it was 3% high on average, and its root-mean-square error in a change was 9%.", "g_per_cm3": 7.95}}